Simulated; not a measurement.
{"formula": "Nd2Tl", "space_group": "P6_3/mmc", "property": "relaxed structure and formation energy", "method": {"name": "r²SCAN", "program": "our DFT code", "known_error": "On compounds of trivalent lanthanides with 4f in the core in our tests, it missed measured volumes by 1.5% and five formation enthalpies by 0.1 eV per atom on average. Its competing phases and elements may have used one too. Put on one zero, their energies agreed within 0.13 meV per atom in nine of ten, but about one magnetic run in fifty ended in another state."}, "notes": ["A learned potential took the relaxation's first steps, and DFT finished it. No distortion of lower symmetry was looked for, except any that an order of spins or orbitals brings, so the crystal may be unstable against one.", "The values with spin–orbit coupling rest on a further run, with no atom moved and the spins started along c. All the others leave it out. In our tests on six compounds, our DFT code and VASP differed by 0.01 eV per atom on average in the coupling's effect on the formation energy. The coupling's change in the states at the Fermi level is from a coarse mesh of k-points, which in our tests left it up to 0.06 per eV per atom off.", "The hull is built from a list of measured and predicted phases of these elements, in the same method. Most of those were relaxed by a learned potential and then loosely by DFT, which in a few left the potential's cell as it was.", "The states at the Fermi level are averaged over about 0.1 eV.", "A label such as Nd1 counts that element's sites, in the structure's order.", "The formation energy is relative to double hcp Nd and hcp Tl.", "Nd is calculated as trivalent, with its 4f electrons held in the core, so their moment and levels are left out. Its PAW file is pslibrary's, regenerated with an added f projector that was set by agreement with VASP.", "Holding 4f in the core leaves false steps in formation energy from one lanthanide to the next. The energy above the hull mostly cancels these steps. A frozen 4f shell overstates the lanthanides' contraction. In our r²SCAN tests against measured cells, insulators' volumes were typically 2% too large with Pr or Nd and 1 to 2% too small with Dy to Tm, against 0.5% too large with Y, La or Lu.", "Its values with spin–orbit coupling are our DFT code's without it, plus the changes that VASP finds in r²SCAN, since our DFT code can't add it with our PAW files that hold 4f electrons in the core.", "r²SCAN can give a metal moments that are too large, or that the real one lacks, and can choose the wrong order."], "caution": "Some of these results are doubtful; see the notes after them.", "values": {"formation_energy_eV_per_atom": -0.396, "energy_above_hull_meV_per_atom": 9, "band_gap_eV": 0.0, "states_at_fermi_level_per_eV_per_atom": 0.82, "unenhanced_sommerfeld_coefficient_mJ_per_K2_per_mol_of_atoms": 1.94, "density_g_per_cm3": 8.79, "volume_Å3_per_atom": 31.02, "magnetic_order_without_4f_moments": "ferromagnetic", "kind_of_order_is_decided_in_this_method": true, "net_moment_without_4f_moments_μB_per_formula_unit": 1.04, "formation_energy_with_spin_orbit_eV_per_atom": -0.423, "band_gap_with_spin_orbit_eV": 0.0, "states_at_fermi_level_with_spin_orbit_per_eV_per_atom": 0.83, "dimensions_of_bonding": 3, "is_polar": false, "nearest_neighbours_Å": {"Nd–Tl": 3.21, "Nd–Nd": 3.47}, "neighbours": {"Nd1": "8 Nd (2 at 3.47 and 6 at 3.65 Å) and 6 Tl at 3.65 Å", "Nd2": "5 Tl (3 at 3.21 and 2 at 3.47 Å) and 6 Nd at 3.65 Å", "Tl": "11 Nd (3 at 3.21, 2 at 3.47 and 6 at 3.65 Å)"}, "lowest_mixture_of_other_formulas": [{"formula": "Nd5Tl3", "space_group": "I4/mcm", "share_of_atoms": 0.889, "formation_energy_eV_per_atom": -0.456, "structure_is_from": "the Materials Project"}, {"formula": "Nd", "share_of_atoms": 0.111}], "energy_above_that_mixture_meV_per_atom": 9}, "measured": ["Measured at an unlisted temperature: a = 5.520 Å and c = 6.816 Å (Delfino et al., Journal of the Less-Common Metals 59, 69, 1978; COD 1523453). The relaxed volume is 3.5% larger.", "Measured: volume 29.84 Å³/atom (diffraction)."], "structure": {"cell": {"a": 5.562, "c": 6.947}, "sites": [["Nd", "2a", 0, 0, 0], ["Nd", "2c", "1/3", "2/3", 0.25], ["Tl", "2d", "1/3", "2/3", 0.75]], "relaxed_in": "r²SCAN", "before_relaxation": {"source": "a measured one from the Crystallography Open Database", "space_group": "P6_3/mmc", "cell": {"a": 5.52, "c": 6.816}, "sites": [["Nd", "2a", 0, 0, 0], ["Nd", "2c", "1/3", "2/3", 0.25], ["Tl", "2d", "1/3", "2/3", 0.75]]}}, "notes_on_the_results": {"notes": ["Its only moments lie outside the 4f shells of Nd. The real crystal's order would be set by the 4f moments, which are left out.", "Another structure of this formula, one built by analogy with a form of Nd₂Al, in space group Pnma, lies 3 meV per atom below the crystal, which counts as a tie, and has nearly the same volume.", "The relaxed crystal is itself among the listed phases, one from the Materials Project, and the Materials Project or the COD lists a sample in its space group."]}, "run_times": {"relaxation_and_ground_state": ["Our DFT code, r²SCAN single point, 8 runs (6 atoms): from 7 s (245 k-points, light settings) to 24 s (700 k-points, spin-polarised) on 4 vCPUs (AMD EPYC), summing to 1.9 min.", "Our DFT code, r²SCAN single point, 4 runs (12 atoms, spin-polarised): from 11 s to 21 s (both of those: 120 k-points, light settings) on 16 vCPUs (AMD EPYC), summing to 63 s.", "Our DFT code, r²SCAN relaxation, 2 runs (spin-polarised): 6 s (6 atoms, 294 k-points, 4 steps) and 22 s (12 atoms, 96 k-points, 5 steps) on 16 vCPUs (AMD EPYC).", "Our DFT code, r²SCAN single point, 2 runs (6 atoms, 245 k-points, spin-polarised, light settings): 23 to 38 s each on 4 vCPUs (AMD EPYC).", "Our DFT code, r²SCAN single point with band energies (6 atoms, 700 k-points, bands at 114 k-points, spin-polarised): 14 s on 16 vCPUs (AMD EPYC)."]}}